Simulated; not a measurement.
{"step": "Si3H8* + I* → SiH3SiH2SiH2* + HI*", "face": "tetragonal MoSi₂(112)", "about": "Part of a network of reactions for the thermal atomic layer deposition of MoSi2 on itself. The slab was cut from the crystal at rev-vdW-DF2's lattice (a = 3.215, c = 7.867 Å), and is 8.3 Å thick, with its lowest 57% of atoms held and Si outermost. In rev-vdW-DF2 it had the lowest surface energy of 19 endings of 9 low-index faces that aren't polar, each in its smallest cell, at chemical potentials midway between those of the film's equilibria with its two neighbouring solids. In rev-vdW-DF2's tests of this slab with Cl, CO and an adatom, a finer k-mesh than the energies' moved an energy of adsorption by up to 0.02 eV (1.8%), a wider cell (where the site was the same) by 0.03 eV (2.3%), and more held layers by 0.09 eV (7.4%), where the percentages are of those energies' mean size. Its outer atoms shift off their symmetric places, in patterns that lie within 0.02 eV a cell of one another. The film is taken to be this form of the crystal, though it may grow in another, or be amorphous.", "method": "Plane-wave PAW DFT in our DFT code. rev-vdW-DF2 made the structures and vibrations, from starts that learned potentials proposed, and r²SCAN+rVV10, optB88-vdW and RPBE are single points on those structures. optB88-vdW is close kin to rev-vdW-DF2, so their agreement shows little, and RPBE has no dispersion, so it binds large fragments too weakly. A star marks what is adsorbed. Each fragment is alone in its cell on a clean face, where a film that grows is crowded and rough. Energies are electronic, with no zero-point energy unless they say so. The slab is Mo24Si60, with its lowest 48 atoms held, in a cell of 1.24 nm² by 27.5 Å, with a dipole correction. Its k-mesh is 2×2 shifted for structures and 3×3 for energies, which are extrapolated from a Gaussian smearing of 0.2 eV. Each energy had a search for lower electronic states. rev-vdW-DF2's also tested for a magnet, and the other methods have spin only where it found one. Wavenumbers are with the slab held still, so by the reduced mass the stretch of a bond to one of its atoms is too low, by up to about half where that atom is much the lighter. Reactants and products are each at their lowest found, and apart, from runs that aren't among those timed here. For a metal complex that any cycle doses, a whole silane, H2, O2, O3 and N2O, that is only among the forms in which it lands from the gas. Atoms count as bonded within 1.22 times the sum of their covalent radii plus 0.1 Å, and hollows of different stacking aren't told apart.", "search": "The learned potential PET-MAD began 18 scans and 40 guesses with the bonds half made, and refined the lowest, which it also tried at 24 other places. Another learned potential climbed from 32 copies of the lowest tops. DFT tried 4 of the lowest paths, and a lower one may exist. Moves between sites and conformers are taken to be faster than the step. One calculator jumped between all these structures, which is the likely cause of any warning on its trajectory's energy.", "known_errors": ["Against 15 barriers of small molecules on Ru, Rh, Ir and NiAl, derived from measurements (three are those of functionals that match molecular beams, one of them RPBE), the mean absolute error was 0.41 eV (46% of the mean size) in rev-vdW-DF2, 0.50 (55%) in r²SCAN+rVV10, 0.35 (39%) in optB88-vdW and 0.16 (18%) in RPBE. On average rev-vdW-DF2 put the 7 from the gas 0.56 eV (77%) too low, the 5 splittings on the surface 0.29 eV (31%) too low and the 3 recombinations 0.28 eV (22%) too high. In rev-vdW-DF2, 29 differences between them of over 0.2 eV (0.87 on average) were 58% off, and 86% had the right sign. So rev-vdW-DF2 missed our pass mark (0.2 eV and 25%, with differences under 50% off and 85% right in sign). RPBE met it. Trends between faces are barely tested. No measured case had a halogen, a precursor or a large ligand, or was on Mo or a silicide.", "A random 162 steps were searched again on PET-MAD alone, about three times as hard and from another seed. In rev-vdW-DF2 its top was over 0.1 eV lower (about 14% of a typical barrier) in 24, and that much higher in 11. Only 10 of the lower ones were converged saddles that lead to the products, and those were at most 0.5 eV lower.", "As a test of the program alone, VASP made r²SCAN+rVV10 single points on the same structures for 1099 steps of smaller fragments without spin. Its barriers differed from our DFT code's by a mean 0.004 eV (0.6% of their mean size), and by at most 0.03."], "outcome": "The top is a saddle that was converged on DFT's forces, with a negative curvature along its mode. DFT relaxations from its two sides gave the structures before and after it. Those could stop at 0.05 eV/Å, so either may be a shelf and no true minimum.", "top_above_the_reactants_eV": {"rev-vdW-DF2": 1.14, "r²SCAN+rVV10": 1.19, "optB88-vdW": 1.23, "RPBE": 1.31, "range": "0.17 eV, 14% of their mean size (0.09 eV without RPBE)"}, "reaction_energy_eV": {"rev-vdW-DF2": 0.62, "r²SCAN+rVV10": 0.65, "optB88-vdW": 0.67, "RPBE": 0.68, "range": "0.06 eV, 9% of their mean size (0.05 eV without RPBE)", "signs": "agree"}, "rates": {"about": "By transition-state theory, at kT/h over the highest in free energy of the top and the two sides, with no tunnelling, diffusion or count of equivalent paths. Where two fragments meet, a constant is per site, and is to be multiplied by both coverages. The adsorbate's atoms vibrate harmonically on a rigid slab, with imaginary modes and those under 50 cm⁻¹ raised to that, which understates the entropy of what is loosely bound.", "°C": [200, 300, 400], "forward": {"rev-vdW-DF2_zero_point_change_to_the_top_eV": -0.12, "rev-vdW-DF2_prefactor_over_the_top_at_300_°C_per_s": "1.3e+12", "log10_rate_constant_per_s": {"rev-vdW-DF2": [1.2, 3.1, 4.5], "r²SCAN+rVV10": [0.6, 2.6, 4.1], "optB88-vdW": [0.2, 2.3, 3.8], "RPBE": [-0.6, 1.6, 3.2], "range": [1.8, 1.5, 1.3], "range_without_RPBE": [1.0, 0.8, 0.7]}}, "backward": {"rev-vdW-DF2_zero_point_change_to_the_top_eV": -0.07, "rev-vdW-DF2_prefactor_over_the_top_at_300_°C_per_s": "1.8e+12", "log10_rate_constant_per_s": {"rev-vdW-DF2": [7.5, 8.4, 9.0], "r²SCAN+rVV10": [7.3, 8.2, 8.8], "optB88-vdW": [7.1, 8.0, 8.6], "RPBE": [6.3, 7.4, 8.1], "range": [1.2, 1.0, 0.9], "range_without_RPBE": [0.4, 0.4, 0.4]}}}, "in_rev-vdW-DF2": {"apart": {"Si3H8*": "no bond to the slab", "I*": "I to 1 Si", "HI*": "no bond to the slab", "SiH3SiH2SiH2*": "Si to 1 Si"}, "along_the_path": {"before": {"eV_against_the_top_on_the_structures_mesh": -1.11, "parting_Si8–H11_Å": 1.52, "forming_H11–I12_Å": 3.93, "bonded": "I to 1 Si"}, "top": {"eV_against_the_top_on_the_structures_mesh": 0.0, "parting_Si8–H11_Å": 2.0, "forming_H11–I12_Å": 1.92, "bonded": "Si to 1 Si; I to 1 Si"}, "after": {"eV_against_the_top_on_the_structures_mesh": -0.49, "parting_Si8–H11_Å": 3.14, "forming_H11–I12_Å": 1.65, "bonded": "Si to 1 Si"}}, "at_the_top": {"bonds_to_the_slab_Å": {"Si8–Si(s)": [2.48], "I12–Si(s)": [2.83]}, "own_bonds_Å": {"Si1–H2": 1.5, "Si1–H3": 1.5, "Si1–H4": 1.5, "Si1–Si5": 2.35, "Si5–H6": 1.5, "Si5–H7": 1.5, "Si5–Si8": 2.35, "Si8–H9": 1.5, "Si8–H10": 1.51, "H11–I12": 1.92}, "bader_charge_e": -0.18, "bader_charges_e": {"Si1": 1.95, "Si5": 1.28, "Si8": 1.22, "I12": -0.14}, "work_function_eV": {"clean": 4.58, "with_it": 4.52}, "largest_move_of_a_slab_atom_Å": 0.19, "wavenumbers_cm-1": "724i 20 36 39 44 63 75 79 106 120 178 236 324 369 386 444 468 500 523 590 631 659 698 783 841 882 909 910 936 2055 2087 2095 2119 2137 2148 2150", "structure_Å": "Si1 0.00 0.00 3.69; H2 -0.67 -0.80 2.62; H3 -0.75 -0.20 4.97; H4 1.40 -0.51 3.86; Si5 0.02 2.28 3.14; H6 0.51 3.06 4.32; H7 0.96 2.54 2.00; Si8 -2.14 3.02 2.57; H9 -2.23 4.51 2.44; H10 -3.03 2.69 3.74; H11 -3.30 1.50 1.99; I12 -4.38 0.03 2.60; Si(s) -2.24 2.60 0.12; Si(s) -5.20 -0.63 -0.02"}}, "notes": ["Si3H8* is taken as it lands from the gas, with no full bond from its Si to the slab. A form with one may be much lower, and may be the one in which it lands on another face."], "run_times": ["a search for a fragment's poses with the learned potential PET-MAD (95 atoms): 628 s on 16 vCPUs (AMD EPYC).", "a search for a step's saddles with the learned potential PET-MAD (96 atoms): 2,557 s on 16 vCPUs (AMD EPYC).", "rev-vdW-DF2 search for a saddle and its ends in our DFT code, with the learned potential PET-MAD choosing the steps, 2 runs (96 atoms): 994 to 1,111 s each on 16 vCPUs (AMD EPYC).", "rev-vdW-DF2 relaxation of a slab in our DFT code (84 atoms): 23 s on 16 vCPUs (AMD EPYC).", "rev-vdW-DF2 single point on a slab in our DFT code, with a search for lower electronic states, 3 runs (84 to 96 atoms): 18 to 272 s each on 16 vCPUs (AMD EPYC).", "r²SCAN+rVV10 single point on a slab in our DFT code, with a search for lower electronic states, 2 runs (84 to 96 atoms): 123 to 178 s each on 16 vCPUs (AMD EPYC).", "optB88-vdW single point on a slab in our DFT code, with a search for lower electronic states, 2 runs (84 to 96 atoms): 34 to 38 s each on 16 vCPUs (AMD EPYC).", "RPBE single point on a slab in our DFT code, with a search for lower electronic states, 2 runs (84 to 96 atoms): 23 to 46 s each on 16 vCPUs (AMD EPYC).", "searches for saddles and their ends with a learned potential, and not DFT (96 atoms): 15 s on one shared H100.", "rev-vdW-DF2 force constants of an adsorbate by finite differences in our DFT code, 2 runs (96 atoms): 419 to 594 s each on 16 vCPUs (AMD EPYC)."]}